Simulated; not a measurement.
{"formula": "DyNiBi", "space_group": "F-43m", "property": "surface energy and band edges", "of": {"face": "(1 0 0)", "terminations": ["Ni, with DyBi at 1.61 Å beneath it as cut", "DyBi, with Ni at 1.61 Å beneath it as cut"]}, "method": {"name": "r²SCAN on a slab, with HSE06 for the band edges that are marked so", "program": "our DFT code", "known_error": "In our tests on ten faces, ionisation energies were on average 0.4 eV off in HSE06 and 0.8 in r²SCAN, and up to 1.1 and 1.7 too low (MgO), and seven faces' affinities 0.3 and 0.4 eV off on average, and up to 0.9 and 1.2; the surface energy is untested."}, "notes": ["The slab has no spin, so any moment that Ni would take up at the face is left out.", "The band edges given are the crystal's own.", "The surface stress is rough: in our test on one face of a metal, it went from 0.8 to 1.9 N/m with the mesh and the thickness.", "The cut breaks 9.7 Dy–Bi (3.21 Å), 9.7 Dy–Ni (2.78 Å) and 9.7 Ni–Bi (2.78 Å) bonds per nm², for the two new faces together.", "The slab's two sides differ, so its energy and stress are their means, and any pair of numbers is in the order of the terminations.", "The band edges leave out the 4f levels of Dy, which may really lie in the gap and set the ionisation energy or the affinity.", "The slab is bare and stoichiometric. A learned potential (PET-OMat) chose its cut and starting positions, from which r²SCAN relaxed it, with its middle held. A reconstruction may have been missed.", "The remaining notes are on the crystal's structure and ground state.", "Dy is calculated as trivalent, with its 4f electrons held in the core, so their moment and levels are left out. Its PAW file is pslibrary's, regenerated with an added f projector that was set by agreement with VASP.", "Without spin–orbit coupling, the gap in r²SCAN of a compound of Pb, Bi or Po can be far wider than the real one, as it is in PbTe and Bi₂Te₃.", "The ground state's values with spin–orbit coupling are our DFT code's without it, plus the changes that VASP finds in r²SCAN, since our DFT code can't add it with our PAW files that hold 4f electrons in the core."], "caution": "Some of these results are doubtful; see the notes after them.", "structure": {"cell": {"a": 6.428}, "sites": [["Dy", "4a", 0, 0, 0], ["Ni", "4c", 0.25, 0.25, 0.25], ["Bi", "4b", 0.5, 0.5, 0.5]], "relaxed_in": "r²SCAN", "starting_structure": "a calculated one from the Materials Project", "slab": {"atoms": 21, "thickness_A": 22.5, "surface_cell": {"a": 4.54, "b": 4.54, "gamma": 90.0}}}, "values": {"mean_surface_energy_J_per_m2": 1.24, "ionisation_energy_eV": [3.74, 3.39], "electron_affinity_eV": [3.43, 3.08], "ionisation_energy_hse06_eV": [3.71, 3.39], "electron_affinity_hse06_eV": [3.4, 3.08], "work_function_eV": [3.42, 3.07], "mean_tensile_surface_stress_averaged_over_directions_N_per_m": 0.1, "outer_atoms_move_out_from_slab_middle_A": [{"Ni": -0.38}, {"Dy": -0.08, "Bi": 0.07}]}, "ground_state": {"method": "r²SCAN", "program": "our DFT code", "energy_above_hull_meV_per_atom": 0, "magnetic_order_without_4f_moments": "none"}, "notes_on_the_results": {"notes": ["The slab has next to no gap, because its faces have states of their own or charge passes between them. Moments or a larger reconstruction could open a gap and lower the energy.", "HSE06 was run on a mesh that is coarse for a slab with no gap, so its band edges are less sure.", "The values leave out spin–orbit coupling, which takes the crystal's gap from 0.32 to 0.26 eV, and can move both band edges.", "Another cut of this face gives 1.21 J/m².", "The remaining notes are on the crystal's structure and ground state.", "The ground state's band edges weren't searched for again with spin–orbit coupling, so its gap with that may be too wide."]}, "run_times": {"this_property": ["The learned potential PET-OMat, first guess at the structure, which DFT may not use (3 atoms): 9 s on 4 vCPUs (AMD EPYC).", "The learned potential PET-OMat, screening and relaxations of candidate slabs, 3 runs (at most 128 atoms): from 16 s (1 face) to 85 s (8 faces) on 16 vCPUs, summing to 2.0 min.", "Our DFT code, r²SCAN relaxation in a fixed cell, 11 runs (cell with vacuum): from 14 s (15 atoms, 25 k-points, 5 steps) to 54 s (30 atoms, 36 k-points, 2 steps) on 16 vCPUs (AMD EPYC), summing to 5.6 min.", "Our DFT code, r²SCAN relaxation in a fixed cell (12 atoms, 25 k-points, cell with vacuum, 4 steps): 26 s on 4 vCPUs (AMD EPYC).", "Our DFT code, r²SCAN single point, 9 runs (cell with vacuum): from 26 s (18 atoms, 144 k-points) to 88 s (42 atoms, 81 k-points) on 16 vCPUs (AMD EPYC), summing to 7.5 min.", "Our DFT code, r²SCAN single point, 13 runs: from 15 s (3 atoms, 539 k-points) to 96 s (3 atoms, 3,132 k-points) on 4 vCPUs (AMD EPYC), summing to 10 min.", "Our DFT code, r²SCAN single point with band energies, 3 runs (cell with vacuum): from 59 s (21 atoms, 144 k-points, bands at 28 k-points) to 2.0 min (42 atoms, 81 k-points, bands at 16 k-points) on 16 vCPUs (AMD EPYC), summing to 4.4 min.", "Our DFT code, r²SCAN single point with band energies, 2 runs (3 atoms, bands at 1 k-point): 6 s (6×6×6 k-mesh) and 6 s (7×7×7 k-mesh) on 4 vCPUs (AMD EPYC).", "Our DFT code, HSE06 single point, 5 runs: from 10 s (3 atoms, 6×6×6 k-mesh) to 64 min (30 atoms, 16 k-points, cell with vacuum) on 16 vCPUs (AMD EPYC), summing to 88 min.", "Together these used 29 vCPU-hours.", "These runs were for 4 cuts of its faces together."]}}